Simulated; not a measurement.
{"material": "amorphous C₆₁H₃₉ at 1.680 g/cm³", "family": "covalent amorphous films", "design": {"base": "C", "second": "H", "second_percent": 39, "third": null, "third_percent": 0, "fourth": null, "fourth_percent": 0, "packing": 66}, "nominal_atomic_percent": {"C": 61.0, "H": 39.0}, "method": "One cell of this glass, which learned potentials quenched from the melt and DFT then relaxed. One cell's values scatter about the glass's. Springs hindered gas molecules from forming while it was hot, and where there is Si they also hinder any O from bonding to C or H. The density is an input. So fast a quench leaves far more dangling bonds than a real film has, and the composition may really crystallise or unmix. VASP then calculated the cells in r²SCAN+rVV10 at one k-point, without spin. A cell counts as relaxed if no force is over 0.15 eV/Å. A learned potential proposes how the ions follow a strain or a field, and directions in which it slides are pinned. That can leave one cell's modulus a fifth too high. The moduli are Voigt's averages, an upper bound. Neighbours are counted within 0.4 Å of the sum of their covalent radii but not across four-membered rings, and their means are over the atoms other than hydrogen. The mean bond length averages each kind of bond's median, and leaves out bonds to hydrogen. The formation energy is from the elements' crystals and molecules, whose runs had their own cutoff and k-meshes, with no correction. The electrons' responses are plain r²SCAN's. The spectrum is of independent electrons on a finer mesh, with the empty bands raised by HSE06's shift. The index is at 633 nm, from ε∞ in a finite field, with that spectrum's dispersion. A defect's absorption can pull a cell's index below √ε∞.", "check_against_measurements": {"summary": "Against measurements on deposited films, at their measured densities, this method's mean error, and its root-mean-square error in a change, were: Young's modulus 15% high and 31% (9 cases, and 4 with no value); index 31% high and 76% (10 cases, and 7 with no value); dielectric constant κ 4% low and 23% (13 cases, and 1 with no value). Over amorphous materials of all sorts, they were 1% high and 2% for 50 bond lengths, and 1% high and 13% for 53 coordination numbers. The index did no better than predicting no change. No formation energy or thermal conductivity was compared.", "properties": {"Young's modulus": {"bar": "missed, with an error in a change of 31%, against a bar of 22% and 143% for predicting no change", "least_change_taken_as_resolved": "37%"}, "dielectric constant κ": {"bar": "missed, with an error in a change of 23%, against a bar of 15% and 40% for predicting no change", "least_change_taken_as_resolved": "27%"}, "mean bond length": {"bar": "missed, with an error in a change of 2.7% among films, against a bar of 2% and 22% for predicting no change", "least_change_taken_as_resolved": "4%"}, "mean coordination number": {"bar": "missed, with an error in a change of 13% (15% among films), against a bar of 10% and 69% for predicting no change", "least_change_taken_as_resolved": "17%"}}, "failed": {"refractive index": "an error in a change of 76%, against a bar of 3.5% and 18% for predicting no change"}}, "atoms_in_the_cell": {"C": 85, "H": 54}, "density_g_per_cm3": 1.68, "youngs_modulus_gpa": 93.966, "mean_coordination": 3.224, "mean_bond_length_angstrom": 1.429, "formation_energy_ev_per_atom": 0.095, "pressure_gpa": 3.227, "bulk_modulus_gpa": 67.061, "shear_modulus_gpa": 37.098, "failures": [], "structure_from_the_learned_potential": {"cubic_cell_side_angstrom": 10.205, "positions_angstrom": {"C": [[1.584, 7.171, 8.807], [4.1, 0.285, 1.849], [1.467, 5.434, 7.075], [6.013, 3.889, 5.963], [5.866, 1.4, 5.325], [9.811, 5.331, 2.683], [1.197, 3.495, 5.594], [1.702, 9.724, 5.628], [10.163, 3.956, 5.166], [5.949, 1.499, 0.821], [3.209, 8.346, 3.441], [9.556, 4.997, 5.907], [5.579, 2.846, 9.075], [0.048, 9.03, 8.351], [3.85, 2.723, 6.001], [0.61, 1.388, 4.601], [3.343, 3.97, 6.505], [4.57, 1.172, 0.83], [2.749, 0.322, 6.03], [9.771, 1.981, 3.854], [3.664, 9.975, 7.046], [0.085, 5.735, 6.825], [9.745, 9.424, 4.431], [2.814, 1.707, 5.702], [9.018, 4.317, 3.073], [7.579, 6.358, 6.433], [8.047, 1.63, 2.113], [0.347, 7.707, 8.189], [1.987, 4.266, 6.435], [1.377, 6.659, 3.834], [5.59, 7.379, 7.439], [7.248, 9.67, 3.718], [4.58, 7.031, 8.366], [6.826, 1.014, 1.852], [5.712, 4.355, 2.503], [5.232, 2.667, 5.821], [3.34, 4.739, 3.081], [1.594, 2.198, 5.206], [4.172, 4.977, 7.013], [2.819, 7.011, 3.754], [1.939, 4.525, 2.726], [1.012, 5.45, 3.047], [6.887, 6.382, 1.322], [2.229, 6.169, 7.937], [2.762, 10.081, 1.814], [7.37, 3.987, 5.685], [4.514, 7.729, 9.554], [8.13, 5.143, 5.925], [4.988, 9.891, 2.753], [7.698, 6.45, 0.024], [4.318, 3.887, 2.674], [9.575, 3.369, 4.027], [2.369, 9.011, 2.578], [8.887, 1.152, 3.099], [6.861, 0.697, 6.293], [9.215, 9.67, 7.7], [1.405, 1.67, 9.001], [8.486, 5.175, 9.889], [3.725, 6.029, 3.559], [8.739, 9.894, 3.438], [2.268, 1.268, 9.961], [8.51, 7.434, 6.886], [3.683, 5.846, 8.112], [0.618, 10.182, 4.826], [6.982, 9.347, 6.351], [10.11, 1.526, 9.073], [4.539, 8.858, 3.634], [5.767, 5.333, 1.296], [1.76, 0.405, 0.865], [9.278, 0.981, 7.875], [6.203, 6.301, 6.715], [6.095, 9.325, 8.711], [1.646, 3.363, 1.857], [6.755, 8.791, 4.828], [5.464, 5.075, 6.547], [4.227, 2.531, 9.103], [8.983, 9.028, 2.156], [8.304, 8.85, 6.952], [3.695, 1.646, 10.024], [5.361, 8.803, 9.753], [6.15, 8.685, 7.477], [9.756, 6.937, 7.343], [6.441, 2.312, 10.001], [6.379, 0.015, 2.786], [5.361, 8.37, 4.599]], "H": [[7.497, 2.522, 9.941], [8.275, 9.272, 1.368], [5.065, 0.733, 5.021], [4.951, 7.608, 5.24], [1.766, 2.254, 8.162], [9.806, 0.99, 9.974], [7.005, 6.668, 9.419], [9.655, 1.433, 6.949], [6.361, 3.502, 2.338], [6.665, 0.02, 8.879], [1.701, 8.701, 5.985], [3.977, 8.977, 6.777], [1.394, 8.601, 2.383], [4.771, 6.286, 3.544], [7.896, 3.107, 5.351], [2.253, 3.427, 0.955], [6.661, 1.079, 7.288], [5.827, 4.74, 0.386], [7.85, 1.052, 6.015], [8.021, 4.225, 2.68], [8.377, 7.305, 0.059], [0.978, 0.929, 1.433], [4.806, 5.842, 1.25], [7.374, 7.883, 4.802], [6.079, 4.867, 3.395], [9.401, 6.116, 2.06], [0.602, 3.306, 1.569], [4.523, 0.399, 7.216], [8.211, 4.357, 0.346], [8.857, 7.982, 2.418], [3.566, 2.956, 8.373], [1.229, 9.749, 0.449], [3.86, 7.401, 0.147], [5.964, 3.514, 8.322], [8.297, 2.551, 1.612], [6.455, 7.367, 1.515], [9.564, 5.309, 9.996], [1.925, 2.436, 2.357], [9.74, 2.552, 9.204], [5.436, 9.237, 0.522], [9.984, 9.187, 1.771], [0.75, 9.628, 8.903], [1.121, 6.479, 4.884], [0.741, 7.489, 3.556], [8.292, 1.405, 8.02], [4.051, 2.911, 2.299], [8.302, 4.847, 8.865], [9.694, 8.391, 4.742], [2.254, 8.002, 9.026], [1.363, 6.717, 9.793], [3.746, 5.221, 9.029], [6.406, 1.662, 4.417], [7.537, 6.191, 2.173], [3.137, 9.906, 8.0]]}}, "structure_relaxed_by_dft": {"cubic_cell_side_angstrom": 10.205, "positions_angstrom": {"C": [[1.597, 7.163, 8.809], [4.084, 0.28, 1.866], [1.457, 5.385, 7.113], [6.022, 3.875, 5.941], [5.899, 1.392, 5.322], [9.807, 5.341, 2.679], [1.205, 3.469, 5.593], [1.709, 9.714, 5.627], [10.174, 3.945, 5.163], [5.936, 1.482, 0.81], [3.176, 8.378, 3.506], [9.567, 4.978, 5.923], [5.548, 2.862, 9.08], [0.061, 9.025, 8.347], [3.868, 2.717, 5.964], [0.623, 1.378, 4.596], [3.357, 3.953, 6.48], [4.553, 1.16, 0.831], [2.772, 0.321, 6.017], [9.772, 1.985, 3.849], [3.678, 9.986, 7.047], [0.076, 5.693, 6.865], [9.712, 9.44, 4.472], [2.845, 1.691, 5.668], [9.012, 4.335, 3.086], [7.591, 6.346, 6.432], [8.018, 1.647, 2.123], [0.347, 7.69, 8.199], [1.98, 4.227, 6.458], [1.366, 6.65, 3.867], [5.601, 7.357, 7.443], [7.235, 9.656, 3.723], [4.588, 7.008, 8.37], [6.822, 0.996, 1.839], [5.727, 4.396, 2.46], [5.257, 2.658, 5.805], [3.342, 4.758, 3.056], [1.614, 2.186, 5.172], [4.172, 4.97, 6.977], [2.802, 7.02, 3.777], [1.943, 4.543, 2.709], [1.01, 5.455, 3.049], [6.93, 6.41, 1.301], [2.232, 6.136, 7.956], [2.733, 10.094, 1.859], [7.386, 3.968, 5.682], [4.497, 7.718, 9.552], [8.143, 5.118, 5.936], [4.976, 9.881, 2.762], [7.762, 6.476, 0.016], [4.324, 3.932, 2.606], [9.605, 3.383, 4.012], [2.319, 9.067, 2.666], [8.884, 1.17, 3.106], [6.875, 0.68, 6.301], [9.221, 9.66, 7.698], [1.394, 1.634, 8.998], [8.492, 5.166, 9.867], [3.717, 6.047, 3.555], [8.724, 9.909, 3.458], [2.252, 1.26, 9.977], [8.512, 7.415, 6.895], [3.692, 5.823, 8.094], [0.621, 10.175, 4.833], [6.993, 9.328, 6.353], [10.1, 1.511, 9.073], [4.516, 8.87, 3.666], [5.805, 5.365, 1.248], [1.729, 0.418, 0.895], [9.282, 0.978, 7.868], [6.209, 6.283, 6.698], [6.085, 9.314, 8.713], [1.658, 3.389, 1.821], [6.744, 8.773, 4.837], [5.475, 5.066, 6.516], [4.191, 2.564, 9.129], [8.981, 9.023, 2.171], [8.312, 8.837, 6.953], [3.676, 1.644, 10.036], [5.352, 8.794, 9.756], [6.154, 8.663, 7.479], [9.749, 6.91, 7.377], [6.422, 2.29, 9.982], [6.37, 10.191, 2.775], [5.336, 8.386, 4.643]], "H": [[7.484, 2.485, 9.905], [8.276, 9.28, 1.38], [5.098, 0.725, 5.013], [4.921, 7.651, 5.317], [1.76, 2.192, 8.138], [9.782, 0.981, 9.977], [7.09, 6.743, 9.403], [9.678, 1.43, 6.946], [6.374, 3.533, 2.303], [6.645, 0.021, 8.882], [1.684, 8.696, 6.01], [3.988, 8.977, 6.799], [1.321, 8.693, 2.523], [4.758, 6.324, 3.495], [7.906, 3.08, 5.359], [2.241, 3.484, 0.902], [6.659, 1.058, 7.298], [5.883, 4.771, 0.335], [7.871, 1.031, 6.036], [8.0, 4.243, 2.725], [8.48, 7.303, 0.076], [0.952, 0.954, 1.454], [4.845, 5.878, 1.181], [7.334, 7.835, 4.803], [6.086, 4.902, 3.362], [9.414, 6.119, 2.032], [0.605, 3.304, 1.555], [4.54, 0.413, 7.215], [8.192, 4.358, 0.332], [8.844, 7.976, 2.44], [3.519, 3.02, 8.425], [1.199, 9.757, 0.477], [3.828, 7.398, 0.139], [5.928, 3.549, 8.335], [8.243, 2.584, 1.63], [6.499, 7.399, 1.494], [9.579, 5.258, 9.952], [1.977, 2.464, 2.308], [9.748, 2.55, 9.203], [5.421, 9.234, 0.527], [9.987, 9.176, 1.794], [0.779, 9.628, 8.883], [1.138, 6.443, 4.921], [0.701, 7.477, 3.622], [8.294, 1.404, 8.005], [4.062, 2.991, 2.144], [8.275, 4.841, 8.844], [9.612, 8.42, 4.825], [2.278, 7.995, 9.003], [1.389, 6.723, 9.809], [3.771, 5.166, 9.003], [6.463, 1.65, 4.423], [7.563, 6.206, 2.168], [3.136, 9.929, 7.998]]}}, "run_times": ["melt and quenches on learned NEPs in LAMMPS, and an anneal on PET-MAD-S 1.6, 6 runs (138 to 139 atoms): 6,391 to 13,255 s each on 4 vCPUs (AMD EPYC).", "r²SCAN+rVV10 relaxation in VASP, 6 runs (138 to 139 atoms): 480 to 1,241 s each on 16 vCPUs (AMD EPYC, Intel Xeon).", "a step, with no result, 4 runs: 82 to 4,862 s each on 16 vCPUs (AMD EPYC).", "r²SCAN+rVV10 elastic constants in VASP, 6 runs (138 to 139 atoms): 780 to 1,807 s each on 16 vCPUs (AMD EPYC).", "HSE06 levels in VASP, 4 runs (138 to 139 atoms): 71 to 538 s each on 16 vCPUs (AMD EPYC, Intel Xeon).", "r²SCAN optical spectrum in VASP, 4 runs (138 to 139 atoms): 396 to 548 s each on 16 vCPUs (AMD EPYC)."]}